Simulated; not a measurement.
{"formula": "SrBe3O4", "space_group": "P-62c", "property": "second-order optical susceptibility", "method": {"name": "r²SCAN perturbation theory to third order, for the electrons at low frequency with the ions held", "program": "The DFT code, with our own scripts for the figures over directions", "known_error": "In our tests on 17 crystals with gaps over 1.5 eV in r²SCAN, a main entry was typically 15% from the one measured with infrared light and at worst 3 times it, in NaNO₂, and small entries were far rougher."}, "notes": ["The response has local fields but no excitons, and keeps r²SCAN's own gap, which is about 4.7 eV on its k-mesh, though a mesh can miss the band edges.", "d is half of χ⁽²⁾, in Voigt's notation with x along a and z along c. Symmetry, and Kleinman's at low frequency, gives the entries that aren't listed, and all change sign in the inverted crystal.", "A powder's d is Kurtz and Perry's root mean square over orientations, which ignores phase matching. The largest d is a size, without its sign.", "Miller's ratio is the powder's d over the cube of the mean linear susceptibility.", "The remaining notes are on the crystal's structure and ground state.", "The gap in r²SCAN is typically 20 to 30% too narrow, by our tests."], "structure": {"cell": {"a": 4.587, "c": 8.917}, "sites": [["Sr", "2c", "1/3", "2/3", 0.25], ["Be", "2a", 0, 0, 0], ["Be", "4f", "1/3", "2/3", 0.5711], ["O", "2d", "2/3", "1/3", 0.25], ["O", "6g", 0.3344, 0, 0]], "relaxed_in": "r²SCAN", "starting_structure": "a measured one from the Crystallography Open Database"}, "values": {"powder_d_pm_per_V": 0.55, "largest_d_with_pump_and_harmonic_polarised_alike_pm_per_V": 0.79, "light_polarised_for_that_d": "along a", "d_pm_per_V": {"d11": 0.79}, "refractive_indices_for_light_polarised": {"across c": 1.721, "along c": 1.736}, "miller_ratio_pm_per_V": 0.071}, "ground_state": {"method": "r²SCAN", "program": "dft", "energy_above_hull_meV_per_atom": 0, "magnetic_order": "none"}, "run_times": {"this_property": ["r²SCAN DFPT Raman tensors and χ⁽²⁾ with their ground state (16 atoms, 32 k-points, 75-point k-mesh for the density and further k-points of its own for the field's response): 16 s on 16 vCPUs (AMD EPYC)."]}}